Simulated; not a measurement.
{"formula": "AcPaMoO6", "space_group": "Pc", "property": "relaxed structure and formation energy", "method": {"name": "r²SCAN", "program": "dft", "known_error": "On compounds of Pa to Cm in our tests, with or without rVV10, it missed over 50 measured formation enthalpies by 0.07 to 0.08 eV per atom and 147 volumes by 2.2% on average."}, "notes": ["DFT took every step of the relaxation. No distortion of lower symmetry was looked for, except any that an order of spins or orbitals brings, so the crystal may be unstable against one.", "The values with spin–orbit coupling rest on a further run, with no atom moved and the spins started along c. All the others leave it out. With Pa to Cm we haven't tested the coupling's effect on the formation energy against measurement, and it can differ much between functionals and between programs.", "The hull is built from a list of measured and predicted phases of these elements, in the same method. Most of those were relaxed by a learned potential and then loosely by DFT, which in a few left the potential's cell as it was.", "In our tests the cohesive energies of 22 transition metals missed by 0.4 eV per atom on average, and a compound carries its elements' errors in proportion.", "In our tests the cohesive energies of Th to Cm missed by up to 1 eV per atom.", "A label such as O1 counts that element's sites, in the structure's order.", "The formation energy is relative to fcc Ac, tetragonal Pa, bcc Mo and O₂ molecules.", "Our list of phases has no other structure of this formula, so none was compared.", "Few compounds of Pa have been made, so a missing competing phase is likelier than usual.", "Actinium and protactinium have no stable isotopes, so this crystal is radioactive.", "r²SCAN can choose the wrong magnetic order, or give one to a crystal that really has none."], "caution": "Some of these results are doubtful; see the notes after them.", "values": {"formation_energy_eV_per_atom": -3.099, "energy_above_hull_meV_per_atom": 232, "cohesive_energy_eV_per_atom": 6.72, "band_gap_eV": 0.49, "gap_is_direct": true, "least_direct_gap_eV": 0.49, "density_g_per_cm3": 9.04, "volume_Å3_per_atom": 13.27, "magnetic_order": "ferromagnetic", "kind_of_order_is_decided_in_this_method": false, "net_moment_μB_per_formula_unit": 2.0, "formation_energy_with_spin_orbit_eV_per_atom": -3.107, "band_gap_with_spin_orbit_eV": 0.47, "dimensions_of_bonding": 3, "is_polar": true, "nearest_neighbours_Å": {"Mo–O": 1.97, "Pa–O": 2.16, "Ac–O": 2.41}, "neighbours": {"Ac": "9 O at 2.41 to 2.88 Å [1 more O at 3.17 Å]", "Pa": "7 O (6 at 2.16 to 2.36 and 1 at 3.01 Å) [1 more O at 3.15 Å]", "Mo": "6 O at 1.97 to 2.16 Å [MoO₆ octahedron, angles 73 to 103°]", "O1 and O3": "1 Mo at 1.97 to 2.09 Å, 1 Pa at 2.18 to 2.30 Å and 1 Ac at 2.41 to 2.51 Å", "O2, O5 and O6": "1 Mo at 1.97 to 2.16 Å, 1 Pa at 2.16 to 2.36 Å and 2 Ac at 2.62 to 2.88 Å", "O4": "1 Mo at 2.13 Å, 2 Pa at 2.22 and 3.01 Å and 1 Ac at 2.47 Å"}, "shortest_distances_of_other_pairs_Å": {"Ac–Mo": 3.43, "Pa–Mo": 3.46, "Ac–Pa": 3.65}, "lowest_mixture_of_other_formulas": [{"formula": "AcPaO4", "space_group": "R-3m", "share_of_atoms": 0.667, "formation_energy_eV_per_atom": -3.942, "structure_is_from": "Alexandria"}, {"formula": "MoO2", "space_group": "P2_1/c", "share_of_atoms": 0.333, "formation_energy_eV_per_atom": -2.11, "structure_is_from": "the Materials Project"}], "energy_above_that_mixture_meV_per_atom": 232}, "structure": {"cell": {"a": 5.535, "b": 4.228, "c": 11.554, "beta": 117.98}, "sites": [["Ac", "2a", 0, 0.0349, 0], ["Pa", "2a", 0.3387, 0.3678, 0.3296], ["Mo", "2a", 0.6788, 0.272, 0.6667], ["O", "2a", 0.0044, 0.0027, 0.7177], ["O", "2a", 0.3314, 0.4948, 0.6443], ["O", "2a", 0.4214, 0.0458, 0.4908], ["O", "2a", 0.5672, 0.0158, 0.7927], ["O", "2a", 0.7321, 0.4843, 0.5287], ["O", "2a", 0.9788, 0.497, 0.8444]], "relaxed_in": "r²SCAN", "before_relaxation": {"source": "a calculated one from the Alexandria database", "space_group": "P4_2nm", "cell": {"a": 5.191, "c": 10.572}, "sites": [["Ac", "2a", 0, 0, 0], ["Pa", "2a", 0, 0, 0.337], ["Mo", "2a", 0, 0, 0.6711], ["O", "4c", 0.1709, 0.1709, 0.5094], ["O", "4c", 0.2063, 0.2063, 0.8131], ["O", "4c", 0.219, 0.219, 0.189]]}}, "notes_on_the_results": {"notes": ["The crystal's relaxation began in space group P4_2nm with 18 atoms in the primitive cell, and didn't keep that symmetry.", "Through its 9 O, Ac shares faces with 2 Ac, edges with 4 Pa and 3 Mo, and corners with 2 Pa and 3 Mo. Through its 7 O, Pa shares edges with 4 Ac and 2 Mo, and corners with 2 Ac, 2 Pa and 3 Mo. Through its 6 O, Mo shares edges with 3 Ac and 2 Pa, and corners with 3 Ac and 3 Pa.", "Started from a learned potential's guess instead, DFT relaxes the crystal into another form, which isn't clearly lower.", "The magnetic order is undecided, since the lowest states are too close to rank with confidence.", "The gap depends on the order: in r²SCAN and on the same k-points, another state, with opposed spins and no net moment, has a gap that is 0.12 eV wider.", "The band gap is direct, at the zone-boundary point k = (0, 0.5, 0). Both edges of the gap belong to the majority spin. The conduction bands are as low at a point near k = (0, 0.4, 0), to within 0.01 eV. Here k is in the reciprocal axes of the conventional cell.", "Spin–orbit coupling changes the gap by at most a third, and on average narrows the direct gaps by under a third of the least one, so the bands are taken not to be inverted by it.", "Without a U, the gap in r²SCAN of a compound with moments on an open d shell can be several times too narrow."]}, "run_times": {"relaxation_and_ground_state": ["The learned potential PET-MAD, first guess at the structure, which DFT may not use (18 atoms): 10 s on 4 vCPUs (AMD EPYC).", "r²SCAN single point, 10 runs (18 atoms): from 30 s (64 k-points, light settings) to 2.3 min (75 k-points, spin-polarised) on 4 vCPUs (Intel Xeon), summing to 15 min.", "r²SCAN single point, 19 runs (spin-polarised): from 15 s (36 atoms, 32 k-points, light settings) to 7.1 min (36 atoms, 90 k-points) on 16 vCPUs, summing to 35 min.", "r²SCAN relaxation (18 atoms, 64 k-points, 9 steps): 4.8 min on 4 vCPUs (Intel Xeon).", "r²SCAN relaxation, 6 runs (spin-polarised): from 32 s (18 atoms, 64 k-points, 2 steps) to 6.0 min (18 atoms, 300 k-points, 6 steps) on 16 vCPUs (Intel Xeon), summing to 21 min.", "r²SCAN relaxation, with its SCF unconverged (36 atoms, 32 k-points, spin-polarised): 5.5 min on 16 vCPUs (Intel Xeon).", "r²SCAN relaxation, unconverged (36 atoms, 32 k-points, spin-polarised, 40 steps): 94 min on 16 vCPUs (Intel Xeon).", "r²SCAN single point with band energies, 3 runs (18 atoms, spin-polarised): from 47 s (48 k-points, bands at 19 k-points) to 3.0 min (168 k-points, bands at 163 k-points) on 16 vCPUs (Intel Xeon), summing to 5.2 min.", "r²SCAN+SOC single point with band energies, 2 runs (18 atoms, 48 k-points): 4.0 min (bands at 19 k-points) and 20 min (with a search for the band edges over many further k-points) on 16 vCPUs (Intel Xeon).", "Together these used 51 vCPU-hours."]}}